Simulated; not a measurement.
{"material": "amorphous Ga₃₉Sn₃₂In₂₉ oxide", "nominal_atomic_percent": {"Ga": 14.66, "In": 10.9, "O": 62.41, "Sn": 12.03}, "how_its_cells_were_made": "The learned potential PET-MAD-S 1.6 cooled 6 melts of about 102 atoms (starting temperature 3300 to 3500 K) at 72 to 77 K/ps, with its pressure corrected to DFT's, to 45% of their starting temperature, and then to 300 K in a few ps. VASP, in r²SCAN+rVV10 without spin, then relaxed each glass's atoms and volume at 0 K. Springs kept the hot anions from pairing. So fast a quench leaves more disorder than a real glass has, and the composition may really crystallise or unmix.", "cell": "Number 5 of 6. One cell's values scatter about the glass's.", "atoms_in_the_cell": {"Ga": 15, "In": 11, "O": 65, "Sn": 13}, "structure": {"method": "A learned potential's quench, last relaxed in r²SCAN+rVV10 by our DFT code.", "cubic_cell_side_angstrom": 10.986, "positions_angstrom": {"Ga": [[7.75, 7.92, 1.75], [5.54, 6.08, 10.55], [2.26, 5.42, 0.43], [1.73, 0.01, 4.77], [2.8, 9.01, 0.38], [7.64, 4.04, 2.6], [8.4, 5.5, 7.33], [5.83, 7.06, 7.9], [3.66, 6.32, 5.81], [9.85, 8.1, 3.74], [0.81, 5.56, 3.54], [7.52, 2.05, 5.17], [1.31, 7.66, 9.07], [7.05, 10.02, 4.53], [2.25, 2.32, 0.05]], "In": [[3.64, 1.61, 2.79], [5.57, 3.72, 7.48], [10.0, 10.47, 5.81], [3.26, 9.3, 7.5], [9.03, 2.39, 8.13], [6.62, 2.8, 10.57], [6.58, 6.75, 4.48], [10.17, 2.76, 0.47], [10.08, 3.64, 5.27], [1.63, 1.23, 7.95], [4.64, 0.66, 5.74]], "O": [[1.23, 6.02, 8.09], [2.17, 5.21, 2.27], [7.38, 1.3, 8.56], [0.91, 1.88, 1.24], [0.88, 3.65, 4.18], [5.82, 2.38, 5.79], [4.38, 6.61, 4.14], [4.31, 7.59, 6.9], [8.24, 3.53, 4.28], [0.02, 0.33, 4.0], [9.57, 7.04, 7.09], [1.94, 5.97, 5.22], [2.48, 0.96, 9.84], [0.04, 2.26, 9.09], [2.85, 1.59, 4.95], [5.86, 8.72, 4.03], [9.2, 10.05, 7.71], [6.19, 7.44, 0.94], [9.46, 0.93, 1.32], [3.8, 3.56, 3.59], [3.99, 4.55, 6.28], [3.32, 8.17, 1.98], [0.14, 8.54, 4.98], [3.91, 2.07, 0.8], [8.67, 9.28, 4.77], [5.42, 5.4, 8.73], [1.37, 8.38, 7.32], [5.25, 7.68, 9.64], [7.11, 8.4, 7.63], [2.12, 3.98, 10.24], [10.62, 8.17, 9.74], [3.55, 0.37, 7.49], [10.08, 4.28, 7.34], [5.35, 10.24, 8.99], [4.13, 5.45, 0.65], [8.23, 6.25, 9.09], [10.69, 4.8, 10.43], [2.32, 10.87, 2.86], [0.89, 0.09, 6.46], [7.64, 3.81, 7.38], [6.79, 6.09, 6.4], [9.19, 1.7, 6.04], [9.0, 7.14, 0.6], [9.94, 9.26, 2.16], [6.9, 2.56, 1.77], [7.59, 0.69, 3.82], [1.58, 7.05, 10.98], [6.8, 4.85, 0.17], [8.61, 3.22, 10.11], [5.0, 2.55, 9.25], [8.27, 7.13, 3.31], [9.19, 4.33, 1.62], [7.84, 9.42, 9.93], [6.47, 10.71, 6.16], [7.11, 9.68, 1.65], [4.97, 0.19, 3.54], [4.3, 10.14, 0.44], [2.68, 8.85, 9.51], [1.7, 3.19, 7.15], [1.06, 9.67, 0.71], [6.38, 0.7, 0.07], [3.19, 9.77, 5.18], [0.08, 6.98, 2.59], [6.26, 5.19, 3.0], [10.39, 5.76, 4.87]], "Sn": [[8.92, 8.2, 8.65], [6.02, 9.17, 10.79], [8.75, 5.28, 10.79], [7.18, 10.42, 8.06], [10.86, 7.95, 0.82], [4.26, 5.28, 2.65], [4.49, 0.75, 10.05], [0.4, 6.98, 6.24], [0.23, 10.97, 2.05], [4.02, 9.36, 3.36], [7.51, 0.65, 1.79], [0.66, 4.22, 8.68], [2.54, 3.56, 5.31]]}}, "density": {"method": "The volume that VASP's r²SCAN+rVV10 gave after the learned potential's quench.", "known_error": "It was 4% from the measured density (root mean square) in 45 oxide glasses and dense films.", "g_per_cm3": 6.13}, "thermal_conductivity": {"method": "Calculated by the harmonic theory of Allen and Feldman, in r²SCAN+rVV10 without spin, by our plane-wave PAW DFT code. That relaxed the cell's atoms again at its volume, to 0.003 eV/Å, and found its force constants by perturbation theory, at 500 eV and Γ. They were interpolated to 4×4×4 wavevectors, with the long-ranged forces of the Born charges. A mode's diffusivity sums its couplings to the others by the heat flux, and we gave that sum's delta function a Gaussian's standard deviation of 1 meV, which is four spacings of the lower half of the modes. The modes have Bose–Einstein statistics, and the structure is frozen at every temperature. Anharmonicity, the long free paths of sound waves, any electrons' heat and a film's interfaces are left out.", "known_error": "It usually reads low, and it failed its check on films. For about 55 bulk oxide glasses at room temperature, it gave a median 0.8 of the measured value, and 0.65 to 1.1 for eight in ten. About a quarter of those were measured as diffusivities, which we multiplied by our own heat capacities. For 19 oxide and nitride films the median was 0.8 too, but that range was 0.5 to 1.6, and it predicted the changes between one laboratory's films no better than assuming none. In–Zn and In–Ga–Zn oxides read 0.45 to 0.75, and no oxide of Hf or Zr could be checked. Other temperatures are nearly unchecked, and the cold values can be much lower still, as Si₃N₄'s was at 100 K.", "at_300_k_w_per_m_k": 0.754, "along_x_y_and_z_at_300_k_w_per_m_k": [0.739, 0.731, 0.792], "by_temperature_w_per_m_k": {"100 K": 0.409, "150 K": 0.545, "200 K": 0.64, "250 K": 0.707, "300 K": 0.754, "400 K": 0.813, "500 K": 0.845, "600 K": 0.864}}, "dielectric_response": {"method": "Perturbation theory in r²SCAN+rVV10 by our DFT code, on a shifted 2×2×2 mesh, with the ions' part from the harmonic modes at Γ. One soft mode can dominate that part in a cell.", "known_error": "These weren't themselves checked against measurements. In 356 oxide cells both constants were a median 2% above those of a method in VASP, whose static constant erred by about 25% against measured oxides. That one was 1.6 to 1.8 times too high for five of nine films with much La or Zr, and only 0.4 to 0.6 of the four highest measured constants, those of Nb₂O₅, SrTa₂O₆, LaLuO₃ and a bismuth borate.", "electronic_dielectric_constant": 4.02, "static_dielectric_constant": 12.4, "mean_born_charges_e": {"Ga": 2.99, "In": 3.27, "O": -2.04, "Sn": 4.0}}, "run_times": ["r²SCAN+rVV10 relaxation, perturbation theory with a field and Allen–Feldman sums in our DFT code (104 atoms): 814 s on 16 vCPUs (AMD EPYC)."]}